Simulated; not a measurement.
{"formula": "K2SCl4", "space_group": "I4/mmm", "property": "effective masses", "method": {"name": "r²SCAN+rVV10 without spin–orbit coupling or phonons, as the bare bands' conductivity masses, averaged over each edge's carriers at 300 K", "program": "The DFT code and BoltzTraP2 26.3.1", "known_error": "We have no test on bands as narrow as its holes', whose masses depend strongly on the functional, and whose real carriers often hop as small polarons, while in our tests the electrons' masses of 12 semiconductors were 8% off HSE06's."}, "notes": ["A carrier's mass is the harmonic mean over directions.", "The distance to the next band is the least at one k-point, among the states within 0.1 eV of the edge.", "Values are capped at 50 mₑ. A heavier mass is only rough, and the interpolation's noise can make it far too light.", "Coordinates of k are in the reciprocal axes of the conventional cell.", "The remaining notes are on the crystal's structure and ground state.", "The gap of a halide in r²SCAN+rVV10 is typically 25 to 35% too narrow, by our tests."], "structure": {"cell": {"a": 6.959, "c": 8.132}, "sites": [["K", "4d", 0, 0.5, 0.25], ["S", "2a", 0, 0, 0], ["Cl", "8h", 0.2401, 0.2401, 0]], "relaxed_in": "r²SCAN+rVV10", "starting_structure": "a calculated one from the Alexandria database"}, "values": {"electron_mass_mₑ": 0.84, "electron_masses_by_direction_mₑ": {"in the ab plane": 0.57, "along c": 24}, "electron_density_of_states_mass_mₑ": 3.6, "effective_density_of_conduction_states_at_300_K_per_cm3": 1.7e+20, "conduction_bottom_at": "near k = (0.51, 0, 0)", "distance_to_the_next_conduction_band_eV": 0.74, "hole_mass_mₑ": 9.2, "hole_masses_by_direction_mₑ": {"in the ab plane": 6.2, "along c": "over 50"}, "hole_density_of_states_mass_mₑ": 13, "effective_density_of_valence_states_at_300_K_per_cm3": 1.2e+21, "valence_top_at": "zone-boundary point k = (0.5, 0.5, 0.5)", "distance_to_the_next_valence_band_eV": 0.7}, "ground_state": {"method": "r²SCAN+rVV10", "program": "dft", "energy_above_hull_meV_per_atom": 61, "magnetic_order": "none"}, "notes_on_the_results": {"notes": ["Holes, whose edge lies at the zone-boundary point k = (0.5, 0.5, 0.5): 6.25 mₑ in the ab plane and 180 along c, with a harmonic mean of 9.21. Their density-of-states mass, with all bands and valleys, is 13.4 mₑ. At the edge's own wavevector, the next band lies 0.71 eV lower. Among the states within 0.1 eV of the edge, that vertical distance falls to about 0.70 eV."]}, "run_times": {"this_property": ["r²SCAN+rVV10 single point with band energies (7 atoms, 75 k-points, bands at 40 k-points): 11 s on 4 vCPUs (Intel Xeon).", "r²SCAN+rVV10 single point with band energies, 4 runs (7 atoms, 75 k-points): from 4 s (bands at 320 k-points) to 10 s (bands at 228 k-points) on 16 vCPUs, summing to 28 s.", "BoltzTraP2, band interpolation and Boltzmann transport (7 atoms, 3 bands, 480 irreducible k-points): 4 s on 4 vCPUs (AMD EPYC).", "Together these used 8.5 vCPU-minutes."]}}